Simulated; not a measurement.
{"formula": "CsCdBr3", "space_group": "P6_3/mmc", "property": "point defect", "of": {"defect": "O on Br's site"}, "method": {"name": "HSE06 supercell at one k-point, with the atoms held where r²SCAN+rVV10 left them after a search in PBEsol, and corrected for its size", "program": "VASP 6.6.1, with our DFT code for the band gap and the permittivities, and pydefect 0.10.1 for the correction"}, "notes": ["Charges from +1 to −1 were calculated, in a supercell of 50 atoms whose images lie 10.1 Å apart. There, at one mean-value k-point, away from Γ, VASP relaxed ten defect structures with PBEsol, and then, with r²SCAN+rVV10, the best at each charge that the defect held. A relaxation stops, often at its first step in the second functional, once it is predicted to gain under 4 meV more in the first or 8 meV in the second, and that gain is counted. One that runs out of steps may have up to 50 meV left. The size correction (after Kumagai and Oba) uses a static permittivity of 6.8 to 10.9 by axis.", "The remaining notes are on the crystal's structure and ground state.", "The gap of a halide in r²SCAN+rVV10 is typically 25 to 35% too narrow, by our tests."], "caution": "Some of these results are doubtful; see the notes after them.", "values": {"host_band_gap_eV": 4.12, "stable_charges": [1, 0, -1], "transition_levels": [{"charges": "+1/0", "above_valence_band_eV": 1.66, "below_conduction_band_eV": 2.46}, {"charges": "0/-1", "above_valence_band_eV": 2.0, "below_conduction_band_eV": 2.12}]}, "structure": {"cell": {"a": 7.637, "c": 6.656}, "sites": [["Cs", "2c", "1/3", "2/3", 0.25], ["Cd", "2a", 0, 0, 0], ["Br", "6h", 0.8321, 0.6642, 0.25]], "relaxed_in": "r²SCAN+rVV10", "starting_structure": "a measured one from the Crystallography Open Database"}, "ground_state": {"method": "r²SCAN+rVV10", "program": "our DFT code", "energy_above_hull_meV_per_atom": 0, "magnetic_order": "none"}, "notes_on_the_results": {"notes": ["VASP then ran HSE06 on three of the defect's structures and on the perfect cell, with the atoms held. Those are the states that were stable in r²SCAN or might become so, and the hybrid hasn't tested any other charge. The valence-band top is the perfect cell's highest level, moved by r²SCAN's step from its k-point to the true top, and the gap of 4.1 eV is HSE06's by our DFT code.", "As the Fermi level rises through the gap, the defect's charge goes from +1 to 0, then −1. (+1/0) lies 1.66 eV above the valence-band top and 2.46 eV below the conduction-band bottom. (0/−1) lies 2.00 eV above the valence-band top and 2.12 eV below the conduction-band bottom.", "Counting from the valence-band top, the study from r²SCAN+rVV10's energies, in the same gap, has (+1/0) at 1.46 eV; (0/−1) at 1.92 eV.", "At a charge of −1, it has 2 Cd at 2.11 Å and 2 Cs at 3.21 to 3.24 Å, where Br had 2 Cd at 2.78 Å and 2 Cs at 3.82 Å, and lies 0.7 Å off the site. At a charge of 0, with one unpaired electron and 81% of the atoms' spin on one O, it has 2 Cd at 2.18 Å and 1 Cs at 3.13 Å, where Br had 2 Cd at 2.78 Å and 2 Cs at 3.82 Å (of which 1 Cs is now 4.76 Å away), and lies 1.3 Å off the site. At a charge of +1, it has 1 Br at 1.89 Å, 2 Cd at 2.21 Å and 1 Cs at 3.30 Å, where Br had 2 Cd at 2.78 Å and 2 Cs at 3.82 Å (of which 1 Cs is now 5.74 Å away), and lies 2.6 Å off the site.", "At a charge of +1 it has moved so far that it is really an interstitial beside a vacancy. Only the nearest neighbours are listed, so longer bonds may be left out.", "HSE06 often makes so wide a gap too narrow, by a few tenths of an eV or, in the widest, by over 2 eV, so levels may lie further from one edge or both than is given, and one just inside the true gap may be missed.", "The remaining notes are on the crystal's structure and ground state.", "The crystal's relaxation began in space group P6_3mc with 10 atoms in the primitive cell, and ended within 0.03 Å of the higher symmetry of space group P6_3/mmc."], "on_the_method": {"known_error": "Only two deep acceptors' levels were checked, which were 0.06 and 0.13 eV deeper than measured."}}, "run_times": {"this_property": ["Our DFT code, r²SCAN single point, 2 runs (10 atoms): 8 s (36 k-points) and 14 s (150 k-points) on 4 vCPUs (AMD EPYC).", "Our DFT code, r²SCAN single point with band energies, 2 runs (10 atoms, 36 k-points): 10 s (bands at 8 k-points) and 17 s (bands at 40 k-points) on 4 vCPUs (AMD EPYC).", "Our DFT code, HSE06 single point with band energies (10 atoms, 3×3×3 k-mesh, bands at 1 k-point): 64 s on 16 vCPUs (Intel Xeon).", "Our DFT code, r²SCAN single point with band energies (10 atoms, 80 k-points, bands at 4 k-points): 14 s on 4 vCPUs (Intel Xeon 6975P-C).", "Our DFT code, r²SCAN DFPT Γ-point phonons, permittivity and Born charges with their ground state (10 atoms, 36 k-points, further k-points of its own for the field's response): 2.8 min on 4 vCPUs (Intel Xeon Platinum 8175M).", "pydefect, finite-size charge corrections, 11 runs: 2 to 4 s each on 4 vCPUs (AMD EPYC), summing to 33 s.", "Its runs, timed or not, include those on the perfect crystal, and the semilocal search for the defect's structures."]}}